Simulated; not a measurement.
{"formula": "Nb2Fe6B", "space_group": "I4/mmm", "property": "relaxed structure and formation energy", "method": {"name": "r²SCAN", "program": "dft", "known_error": "On magnetic metals in our tests, it missed measured formation enthalpies by 0.08 eV per atom and volumes by 2% on average. Its competing phases and elements may have used any of our builds. Put on one zero, their energies agreed within 0.13 meV per atom in nine of ten, but about one magnetic run in fifty ended in another state."}, "notes": ["A learned potential took the relaxation's first steps, and DFT finished it. No distortion of lower symmetry was looked for, except any that an order of spins or orbitals brings, so the crystal may be unstable against one.", "The hull is built from a list of measured and predicted phases of these elements, in the same method. Most of those were relaxed by a learned potential and then loosely by DFT, which in a few left the potential's cell as it was.", "In our tests the cohesive energies of 22 transition metals missed by 0.4 eV per atom on average, and a compound carries its elements' errors in proportion.", "The states at the Fermi level are averaged over about 0.1 eV.", "A label such as Fe1 counts that element's sites, in the structure's order.", "The formation energy is relative to bcc Nb, ferromagnetic bcc Fe and α-rhombohedral B.", "Our list of phases has no other structure of this formula, so none was compared.", "r²SCAN puts the magnetic metals Cr, Fe and Co too low in energy beside many of their compounds, so one that has been made can seem unstable, most of all where that element is among its competing phases. In our tests, the formation energies of CoSb, Co₂P, Zr₂Co, HfCo₂, FeGe, FeSi and Cr₃Si lay about 0.1 to 0.2 eV per atom above measured ones, but those of Pt's alloys with Cr or Fe (CrPt₃, FePt, FePt₃ and Fe₃Pt) lay about as far below.", "r²SCAN can give a metal moments that are too large, or that the real one lacks, and can choose the wrong order."], "values": {"formation_energy_eV_per_atom": 0.108, "energy_above_hull_meV_per_atom": 312, "cohesive_energy_eV_per_atom": 5.12, "band_gap_eV": 0.0, "states_at_fermi_level_per_eV_per_atom": 0.74, "unenhanced_sommerfeld_coefficient_mJ_per_K2_per_mol_of_atoms": 1.73, "density_g_per_cm3": 8.14, "volume_Å3_per_atom": 12.05, "magnetic_order": "antiferromagnetic", "kind_of_order_is_decided_in_this_method": true, "net_moment_μB_per_formula_unit": 0.0, "dimensions_of_bonding": 3, "is_polar": false, "nearest_neighbours_Å": {"Fe–B": 1.96, "Nb–Fe": 2.61}, "neighbours": {"Nb": "12 Fe (4 at 2.61 and 8 at 2.72 Å) [cuboctahedron]", "Fe1": "1 B at 2.03 Å, 8 Fe (4 at 2.61 and 4 at 2.82 Å) and 4 Nb at 2.61 Å", "Fe2": "1 B at 1.96 Å, 8 Fe at 2.45 to 2.82 Å and 4 Nb at 2.72 Å", "B": "6 Fe (4 at 1.96 and 2 at 2.03 Å) [BFe₆ octahedron]"}, "shortest_distances_of_other_pairs_Å": {"Nb–Nb": 3.69}, "lowest_mixture_of_other_formulas": [{"formula": "Fe", "share_of_atoms": 0.389}, {"formula": "NbFe5", "space_group": "F-43m", "share_of_atoms": 0.333, "formation_energy_eV_per_atom": -0.019, "structure_is_from": "Alexandria"}, {"formula": "Nb3B2", "space_group": "P4/mbm", "share_of_atoms": 0.278, "formation_energy_eV_per_atom": -0.713, "structure_is_from": "the Materials Project"}], "energy_above_that_mixture_meV_per_atom": 312}, "structure": {"cell": {"a": 5.222, "c": 7.952}, "sites": [["Nb", "4d", 0, 0.5, 0.25], ["Fe", "4e", 0, 0, 0.2548], ["Fe", "8h", 0.2657, 0.2657, 0], ["B", "2a", 0, 0, 0]], "relaxed_in": "r²SCAN", "before_relaxation": {"source": "a calculated one from the Alexandria database", "space_group": "Fm-3m", "cell": {"a": 7.454}, "sites": [["Nb", "8c", 0.25, 0.25, 0.25], ["Fe", "24e", 0.2633, 0, 0], ["B", "4a", 0, 0, 0]]}}, "notes_on_the_results": {"notes": ["The crystal's relaxation began in space group Fm-3m with 9 atoms in the primitive cell, and didn't keep that symmetry."]}, "run_times": {"relaxation_and_ground_state": ["The learned potential PET-OMat, first guess at the structure, which DFT may not use (9 atoms): 11 s on 4 vCPUs (AMD EPYC).", "r²SCAN single point, 3 runs (9 atoms, spin-polarised): from 16 s (432 k-points, light settings) to 37 s (7×7×7 k-mesh, light settings) on 4 vCPUs, summing to 77 s.", "r²SCAN relaxation (9 atoms, 7×7×7 k-mesh, spin-polarised, 5 steps): 23 s on 4 vCPUs (Intel Xeon).", "r²SCAN relaxation, 4 runs (spin-polarised): from 20 s (9 atoms, 7×7×7 k-mesh, 6 steps) to 55 s (18 atoms, 150 k-points, 8 steps) on 16 vCPUs, summing to 2.6 min.", "r²SCAN single point, 23 runs (9 atoms): from 4 s (7×7×7 k-mesh, light settings) to 68 s (7×7×7 k-mesh, spin-polarised, light settings) on 4 vCPUs, summing to 7.7 min.", "r²SCAN single point, 10 runs (spin-polarised): from 5 s (18 atoms, 256 k-points, light settings) to 39 s (18 atoms, 392 k-points) on 16 vCPUs, summing to 2.1 min.", "r²SCAN single point with band energies (18 atoms, 392 k-points, bands at 123 k-points, spin-polarised): 63 s on 16 vCPUs (Intel Xeon).", "Together these used 2.2 vCPU-hours."]}}